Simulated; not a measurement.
{"formula": "BaPd2As2", "space_group": "I4/mmm", "property": "relaxed structure and ground state", "method": {"name": "vdW-DF2", "program": "VASP 6.6.1", "in_general": "The crystal is relaxed with density functional theory in VASP, a plane-wave PAW code, using vdW-DF2, a nonlocal van der Waals functional, with spin. DFT starts from a learned potential's guess (PET-MAD or PET-OMat) where that lies near the starting structure, and from the starting structure too where the guess goes far. A few collinear magnetic orders are tried wherever a moment survives, and the relaxation keeps the starting symmetry unless such an order lowers it. All this is at 0 K, for perfectly ordered crystals, without zero-point energy, spin–orbit coupling or a Hubbard U. VASP gives the energies, forces and stresses, and our own optimiser moves the atoms and the cell, with the stress corrected for the finite cutoff."}, "structure": {"cell": {"a": 4.716, "c": 10.9}, "sites": [["Ba", "2a", 0, 0, 0], ["Pd", "4d", 0, 0.5, 0.25], ["As", "4e", 0, 0, 0.3681]], "relaxed_in": "vdW-DF2", "starting_structure": "a calculated one from the Materials Project", "before_relaxation": {"space_group": "I4/mmm", "cell": {"a": 4.531, "c": 10.696}, "sites": [["Ba", "2a", 0, 0, 0], ["Pd", "4d", 0, 0.5, 0.25], ["As", "4e", 0, 0, 0.3681]]}}, "values": {"volume_Å3_per_atom": 24.24, "density_g_per_cm3": 6.85, "formation_energy_eV_per_atom": -0.695, "band_gap_eV": 0.0, "magnetic_order": "none"}, "notes_on_the_results": {"notes": ["Relaxed BaPd₂As₂: space group I4/mmm, 5 atoms in the primitive cell, 24.24 Å³ per atom, 6.85 g/cm³", "Neighbours: Ba has 8 Pd at 3.60 Å and 8 As at 3.63 Å [2 more As at 4.01 Å]. Pd has 4 As at 2.69 Å, 4 Pd at 3.33 Å and 4 Ba at 3.60 Å [PdAs₄ tetrahedron, angles 103 to 123°]. As has 4 Pd at 2.69 Å, 1 As at 2.88 Å and 4 Ba at 3.63 Å.", "Formation energy: −0.695 eV per atom, from bcc Ba (space group Im-3m), fcc Pd (space group Fm-3m, ferromagnetic in vdW-DF2, unlike the real metal) and grey As (space group R-3m).", "Magnetism: no moments. No lower state came from starting with parallel spins.", "Band gap (vdW-DF2): none, so it is a metal. The density of states at the Fermi level, averaged over about 0.1 eV, is 0.51 per eV per atom."]}, "run_times": {"this_calculation": ["The learned potential PET-MAD, first guess at the structure, which DFT may not use (5 atoms): 16 s on 4 vCPUs (Intel Xeon).", "VASP, vdW-DF2 single point, 4 runs (5 atoms): from 31 s (200 k-points, light settings) to 69 s (400 k-points) on 16 vCPUs, summing to 3.3 min.", "The learned potential PET-OMat, finite-difference Hessian to precondition DFT's relaxation (5 atoms): 8 s on 4 vCPUs (Intel Xeon).", "VASP, vdW-DF2 relaxation (5 atoms, 200 k-points, 5 steps): 2.6 min on 16 vCPUs (Intel Xeon).", "VASP, vdW-DF2 single point with band energies (5 atoms, 400 k-points, bands at 99 k-points): 86 s on 16 vCPUs (Intel Xeon).", "Together these used 2.0 vCPU-hours."]}}